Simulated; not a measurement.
{"formula": "NiRhSe4", "space_group": "P2/m", "property": "relaxed structure and formation energy", "method": {"name": "r²SCAN+rVV10", "program": "dft", "known_error": "On layered crystals in our tests, it missed measured formation enthalpies by 0.08 eV per atom and volumes by 1.9% on average. Its competing phases and elements may have used any of our builds. Put on one zero, their energies agreed within 0.13 meV per atom in nine of ten, but about one magnetic run in fifty ended in another state."}, "notes": ["A learned potential took the relaxation's first steps, and DFT finished it. No distortion of lower symmetry was looked for, except any that an order of spins or orbitals brings, so the crystal may be unstable against one.", "The hull is built from a list of measured and predicted phases of these elements, in the same method. Most of those were relaxed by a learned potential and then loosely by DFT, which in a few left the potential's cell as it was.", "In our tests the cohesive energies of 22 transition metals missed by 0.4 eV per atom on average, and a compound carries its elements' errors in proportion.", "The states at the Fermi level are averaged over about 0.1 eV.", "A label such as Se1 counts that element's sites, in the structure's order.", "The formation energy is relative to ferromagnetic fcc Ni, fcc Rh and trigonal Se.", "Our list of phases has no other structure of this formula, so none was compared."], "values": {"formation_energy_eV_per_atom": -0.411, "energy_above_hull_meV_per_atom": 26, "cohesive_energy_eV_per_atom": 4.0, "band_gap_eV": 0.0, "states_at_fermi_level_per_eV_per_atom": 0.31, "unenhanced_sommerfeld_coefficient_mJ_per_K2_per_mol_of_atoms": 0.74, "density_g_per_cm3": 7.06, "volume_Å3_per_atom": 18.71, "magnetic_order": "none", "dimensions_of_bonding": 2, "is_polar": false, "nearest_neighbours_Å": {"Ni–Se": 2.38, "Rh–Se": 2.45}, "neighbours": {"Ni": "6 Se (4 at 2.38 and 2 at 2.43 Å) [NiSe₆ octahedron, angles 81 to 99°]", "Rh": "6 Se (2 at 2.45 and 4 at 2.47 Å) [RhSe₆ octahedron, angles 83 to 97°]", "Se1": "1 Ni at 2.43 Å and 2 Rh at 2.47 Å", "Se2": "2 Ni at 2.38 Å and 1 Rh at 2.45 Å"}, "shortest_distances_of_other_pairs_Å": {"Ni–Rh": 3.6, "Ni–Ni": 3.62, "Rh–Rh": 3.62}, "lowest_mixture_of_other_formulas": [{"formula": "Rh3Se8", "space_group": "R-3", "share_of_atoms": 0.611, "formation_energy_eV_per_atom": -0.474, "structure_is_from": "the Materials Project"}, {"formula": "Ni3Se4", "space_group": "Fd-3m", "share_of_atoms": 0.389, "formation_energy_eV_per_atom": -0.378, "structure_is_from": "the Materials Project"}], "energy_above_that_mixture_meV_per_atom": 26}, "structure": {"cell": {"a": 4.977, "b": 3.622, "c": 6.228, "beta": 90.57}, "sites": [["Ni", "1a", 0, 0, 0], ["Rh", "1f", 0, 0.5, 0.5], ["Se", "2m", 0.2617, 0, 0.332], ["Se", "2n", 0.2406, 0.5, 0.846]], "relaxed_in": "r²SCAN+rVV10", "before_relaxation": {"source": "a calculated one from the Alexandria database", "space_group": "P2/m", "cell": {"a": 5.063, "b": 3.681, "c": 6.339, "beta": 93.99}, "sites": [["Ni", "1a", 0, 0, 0], ["Rh", "1f", 0, 0.5, 0.5], ["Se", "2m", 0.2643, 0, 0.3533], ["Se", "2n", 0.2307, 0.5, 0.8593]]}}, "notes_on_the_results": {"notes": ["Through its 6 Se, Ni shares edges with 2 Ni and 4 Rh. Through its 6 Se, Rh shares edges with 4 Ni and 2 Rh.", "The strongest bonds, judged by their lengths, form layers, and the shortest contact between those is Se–Se at 3.15 Å.", "No lower state came from starting with parallel or opposed spins."]}, "run_times": {"relaxation_and_ground_state": ["The learned potential PET-OMat, first guess at the structure, which DFT may not use (6 atoms): 7 s on 4 vCPUs (AMD EPYC).", "r²SCAN+rVV10 single point, 3 runs (6 atoms): from 10 s (400 k-points, light settings) to 15 s (80 k-points, spin-polarised) on 4 vCPUs (AMD EPYC), summing to 38 s.", "r²SCAN+rVV10 single point, 8 runs (spin-polarised, light settings): from 7 s (6 atoms, 400 k-points) to 16 s (12 atoms, 192 k-points) on 16 vCPUs (AMD EPYC), summing to 94 s.", "r²SCAN+rVV10 relaxation, 3 runs (6 atoms): from 12 s (320 k-points, 8 steps) to 28 s (768 k-points, 9 steps) on 16 vCPUs (AMD EPYC), summing to 55 s.", "r²SCAN+rVV10 single point with band energies (6 atoms, 400 k-points, bands at 533 k-points): 9 s on 16 vCPUs (AMD EPYC).", "Together these used 45 vCPU-minutes."]}}